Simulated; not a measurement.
{"formula": "Fe6GaB2", "space_group": "Immm", "property": "electric field gradients and quadrupole couplings", "method": {"name": "r²SCAN", "program": "dft", "known_error": "In our tests on 74 crystals, none a known magnet or with a U, 83 quadrupole couplings lay typically 10% from the measured ones, but small ones can be far off, and in four salts with nearly degenerate d orbitals Fe's Mössbauer splittings were mostly 1.6 to 3 times too large."}, "notes": ["The gradients are for atoms at rest. Vzz is the tensor's principal value of largest size. A coupling is the size of eQVzz/h, for the isotope's tabulated quadrupole moment Q (Stone, IAEA, INDC(NDS)-0833, 2021). A site's number counts its element's sites in the structure's order.", "The gradients are those of the magnetic state, whose order, uneven filling of the orbitals or slight distortion can give a site a gradient or an asymmetry that the structure's symmetry forbids. Where it makes a site's atoms differ, the largest is given. An NQR line leaves out the hyperfine field of that order, which would split it.", "The remaining notes are on the crystal's structure and ground state.", "r²SCAN puts the magnetic metals Cr, Fe and Co too low in energy beside many of their compounds, so one that has been made can seem unstable, most of all where that element is among its competing phases.", "r²SCAN can give a metal moments that are too large, or that the real one lacks, and can choose the wrong order."], "caution": "Some of these results are doubtful; see the notes after them.", "values": {"sites": {"Fe1": {"Vzz_1e21_V_per_m2": 2.44, "asymmetry": 0.81}, "Fe2": {"Vzz_1e21_V_per_m2": 4.39, "asymmetry": 0.4}, "Fe3": {"Vzz_1e21_V_per_m2": 2.66, "asymmetry": 0.9}, "Ga1": {"Vzz_1e21_V_per_m2": -4.66, "asymmetry": 0.4, "Vzz_axis": "along a", "isotope": "69Ga", "quadrupole_coupling_size_MHz": 19.3, "highest_NQR_line_MHz": 9.88}, "Ga2": {"Vzz_1e21_V_per_m2": 1.87, "asymmetry": 0.73, "Vzz_axis": "along b", "isotope": "69Ga", "quadrupole_coupling_size_MHz": 7.72, "highest_NQR_line_MHz": 4.19}, "B1": {"Vzz_1e21_V_per_m2": 0.54, "asymmetry": 0.33, "isotope": "11B", "quadrupole_coupling_size_MHz": 0.526, "highest_NQR_line_MHz": 0.268}, "B2": {"Vzz_1e21_V_per_m2": -0.51, "asymmetry": 0.04, "isotope": "11B", "quadrupole_coupling_size_MHz": 0.504, "highest_NQR_line_MHz": 0.252}}}, "structure": {"cell": {"a": 6.694, "b": 7.172, "c": 7.781}, "sites": [["Fe", "8l", 0, 0.2212, 0.2464], ["Fe", "8m", 0.2995, 0, 0.318], ["Fe", "8n", 0.2904, 0.2009, 0], ["Ga", "2a", 0, 0, 0], ["Ga", "2c", 0.5, 0.5, 0], ["B", "4g", 0, 0.3676, 0], ["B", "4j", 0.5, 0, 0.1113]], "relaxed_in": "r²SCAN", "starting_structure": "a calculated one from the Alexandria database"}, "ground_state": {"method": "r²SCAN", "program": "dft", "energy_above_hull_meV_per_atom": 77, "magnetic_order": "ferromagnetic"}, "notes_on_the_results": {"notes": ["By Löwdin's projections, Ga1's p orbital along the axis of Vzz holds 0.97 electrons, and the two across it 0.88 each on average; Ga2's p orbital along the axis of Vzz holds 0.96 electrons, and the two across it 0.99 each on average. These counts move charge from anions to cations, so they compare only between sites with like neighbours, and to about 0.03 electron. In our tests an imbalance of under 0.2 electron followed the gradient poorly.", "At Fe1, Fe2, Fe3, B1 and B2, a coarser mesh of k-points may change the gradient by up to a quarter, or by 0.04 × 10²¹ V/m² where it is small.", "Where the asymmetry is near 1, Vzz's sign and axis say little."]}, "run_times": {"this_property": ["r²SCAN single point with electric field gradients, 2 runs (18 atoms, spin-polarised): 51 s (500 k-points) and 66 s (10×10×10 k-mesh) on 16 vCPUs (AMD EPYC).", "r²SCAN single point (18 atoms, 500 k-points, spin-polarised): 67 s on 16 vCPUs (AMD EPYC).", "Together these used 49 vCPU-minutes."]}}